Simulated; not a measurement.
{"formula": "CaRu3O12", "space_group": "R3c", "property": "surface energy and work function", "of": {"face": "(1 0 -1 1)", "terminations": ["half a plane of O, with O at 0.90 Å, Ru at 1.35 Å, O at 1.93 Å, O at 2.19 Å, O at 2.40 Å, O at 2.81 Å, O at 3.47 Å, Ru at 3.56 Å, O at 3.79 Å and 2 O at 3.91 Å beneath it as cut", "O, with CaO2 at 0.79 Å, Ru at 1.30 Å, half a plane of O at 1.43 Å and O at 1.58 Å beneath it as cut"]}, "method": {"name": "r²SCAN on a slab", "program": "dft"}, "notes": ["The cut isn't flat, but goes round some atoms.", "The cut breaks 3.9 Ca–O (2.33 Å) bonds per nm², for the two new faces together.", "The slab's two sides differ, so its energy and stress are their means, and any pair of numbers is in the order of the terminations.", "The slab is bare and stoichiometric. A learned potential (PET-OMat) chose its cut and starting positions, from which r²SCAN relaxed it, with its middle held.", "The remaining notes are on the crystal's structure and ground state.", "Without a U, r²SCAN can turn an insulating oxide or halide with moments into a metal.", "r²SCAN can give a metal moments that are too large, or that the real one lacks, and can choose the wrong order."], "caution": "Some of these results are doubtful; see the notes after them.", "values": {"mean_surface_energy_J_per_m2": null, "work_function_eV": null}, "structure": {"cell": {"a": 9.501, "c": 22.873}, "sites": [["Ca", "6a", 0, 0, 0], ["Ru", "18b", 0.0457, 0.3056, 0.3717], ["O", "18b", 0.0398, 0.2067, 0.4357], ["O", "18b", 0.1322, 0.4279, 0.7101], ["O", "18b", 0.161, 0.4873, 0.9824], ["O", "18b", 0.2073, 0.1084, 0.6907]], "relaxed_in": "r²SCAN", "starting_structure": "a calculated one from the Alexandria database", "slab": {"atoms": 64, "thickness_A": 15.5, "surface_cell": {"a": 9.5, "b": 9.39, "gamma": 120.4}}}, "ground_state": {"method": "r²SCAN", "program": "dft", "energy_above_hull_meV_per_atom": 134, "magnetic_order": "ferromagnetic"}, "notes_on_the_results": {"notes": ["More than 3.5 Å below the face, neighbouring atoms move 1.5 Å against each other as the slab relaxes, so it may no longer be a piece of this crystal. So its figures are unreliable, and none is given as a value.", "The remaining notes are on the crystal's structure and ground state.", "The ground state's Fermi level lies about 0.3 eV above a gap of about 2.4 eV, with 4 electrons between them for every 32 atoms."], "on_the_method": {"known_error": "None applies, since it gives no value."}}, "run_times": {"this_property": ["The learned potential PET-OMat, first guess at the structure, which DFT may not use (32 atoms): 15 s on 4 vCPUs (AMD EPYC).", "The learned potential PET-OMat, screening and relaxations of candidate slabs, 4 runs: from 2.8 min (at most 96 atoms, 1 face) to 8.6 min (at most 96 atoms, 8 faces) on 16 vCPUs (AMD EPYC), summing to 24 min.", "r²SCAN relaxation in a fixed cell, 4 runs (spin-polarised, cell with vacuum): from 10 min (64 atoms, 16 k-points, 13 steps) to 28 min (64 atoms, 16 k-points, 28 steps) on 16 vCPUs (AMD EPYC), summing to 80 min.", "r²SCAN single point, 7 runs (spin-polarised): from 5.2 min (64 atoms, 36 k-points, cell with vacuum) to 10 min (96 atoms, 30 k-points, cell with vacuum) on 16 vCPUs (AMD EPYC), summing to 48 min.", "Together these used 41 vCPU-hours.", "These runs were for 4 cuts of its faces together."]}}